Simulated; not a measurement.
{"formula": "Sc2HfPt3", "space_group": "Immm", "property": "plasma frequency and Fermi velocity", "method": {"name": "r²SCAN", "program": "The DFT code and BoltzTraP2 26.3.1", "known_error": "In our tests on 28 metals, its plasma frequencies missed the measured ones by 13% in the median and were mostly too high, most of all in the magnets Fe and FeSn, at 1.7 and 2.6 times the measured."}, "notes": ["BoltzTraP2 interpolated the bands from 2186 irreducible k-points. The sums over the Fermi surface are at 300 K, without spin–orbit coupling. The plasma frequency is Drude's, unscreened. All electrons are taken to have one mean free path λ, which isn't calculated. Correlations that make electrons heavier are left out."], "structure": {"cell": {"a": 3.41, "b": 4.336, "c": 15.083}, "sites": [["Sc", "4i", 0, 0, 0.3226], ["Hf", "2b", 0, 0.5, 0.5], ["Pt", "2d", 0.5, 0, 0.5], ["Pt", "4i", 0, 0, 0.1407]], "relaxed_in": "r²SCAN", "starting_structure": "a calculated one from the Alexandria database"}, "values": {"plasma_frequency_eV": 3.92, "rms_fermi_velocity_1e5_m_per_s": 4.58, "resistivity_times_mean_free_path_1e-16_ohm_m2": 16.5, "lowest_plasma_frequency_eV": 2.34, "highest_plasma_frequency_eV": 5.18, "resistivity_times_mean_free_path_along_best_axis_1e-16_ohm_m2": 10.6, "resistivity_times_mean_free_path_along_worst_axis_1e-16_ohm_m2": 36.7}, "ground_state": {"method": "r²SCAN", "program": "dft", "energy_above_hull_meV_per_atom": 9, "magnetic_order": "none"}, "notes_on_the_results": {"notes": ["The plasma frequency is 5.18 eV along a, 3.72 along b and 2.34 along c, with a root mean square of 3.92. On their own k-mesh, these sums have 0.52 states per eV and atom at the Fermi level.", "The resistivity times λ is 10.6 × 10⁻¹⁶ Ω m² along a, 16.4 along b and 36.7 along c, with a harmonic mean of 16.5.", "The remaining notes are on the crystal's structure and ground state.", "The crystal's relaxation began in space group Pmmn with 12 atoms in the primitive cell, and ended within 0.03 Å of the higher symmetry of space group Immm.", "Spin–orbit coupling takes the ground state's density of states at the Fermi level from 0.51 to 0.40 per eV per atom."]}, "run_times": {"this_property": ["r²SCAN single point with band energies (6 atoms, 392 k-points, bands at 120 k-points): 29 s on 4 vCPUs (Intel Xeon).", "r²SCAN single point with band energies, 7 runs (6 atoms, 392 k-points): from 7 s (bands at 792 k-points) to 30 s (bands at 1,093 k-points) on 16 vCPUs, summing to 90 s.", "BoltzTraP2, band interpolation and Boltzmann transport, 4 runs (6 atoms, 5 bands): from 6 s (120 irreducible k-points) to 33 s (2,186 irreducible k-points) on 4 vCPUs (AMD EPYC), summing to 54 s.", "Together these used 30 vCPU-minutes."]}}